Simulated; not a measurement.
{"formula": "Mg4Pd5Ag", "space_group": "P4/mmm", "property": "plasma frequency and Fermi velocity", "method": {"name": "r²SCAN", "program": "The DFT code and BoltzTraP2 26.3.1", "known_error": "In our tests on 28 metals, its plasma frequencies missed the measured ones by 13% in the median and were mostly too high, most of all in the magnets Fe and FeSn, at 1.7 and 2.6 times the measured."}, "notes": ["BoltzTraP2 interpolated the bands from 15876 irreducible k-points. The sums over the Fermi surface are at 300 K, without spin–orbit coupling. The plasma frequency is Drude's, unscreened. All electrons are taken to have one mean free path λ, which isn't calculated. Correlations that make electrons heavier are left out."], "structure": {"cell": {"a": 3.196, "c": 15.408}, "sites": [["Mg", "2g", 0, 0, 0.0998], ["Mg", "2g", 0, 0, 0.3009], ["Pd", "1c", 0.5, 0.5, 0], ["Pd", "2h", 0.5, 0.5, 0.1987], ["Pd", "2h", 0.5, 0.5, 0.3941], ["Ag", "1b", 0, 0, 0.5]], "relaxed_in": "r²SCAN", "starting_structure": "a calculated one from the Alexandria database"}, "values": {"plasma_frequency_eV": 6.04, "rms_fermi_velocity_1e5_m_per_s": 8.76, "resistivity_times_mean_free_path_1e-16_ohm_m2": 12.6, "lowest_plasma_frequency_eV": 5.11, "highest_plasma_frequency_eV": 6.45, "resistivity_times_mean_free_path_along_best_axis_1e-16_ohm_m2": 10.6, "resistivity_times_mean_free_path_along_worst_axis_1e-16_ohm_m2": 19.9}, "ground_state": {"method": "r²SCAN", "program": "dft", "energy_above_hull_meV_per_atom": 13, "magnetic_order": "none"}, "notes_on_the_results": {"notes": ["The plasma frequency is 6.45 eV in the ab plane and 5.11 along c, with a root mean square of 6.04. On their own k-mesh, these sums have 0.29 states per eV and atom at the Fermi level.", "The resistivity times λ is 10.6 × 10⁻¹⁶ Ω m² in the ab plane and 19.9 along c, with a harmonic mean of 12.6."]}, "run_times": {"this_property": ["r²SCAN single point with band energies (10 atoms, 288 k-points, bands at 63 k-points): 25 s on 4 vCPUs (AMD EPYC).", "r²SCAN single point with band energies, 34 runs (10 atoms, 288 k-points): from 10 s (bands at 144 k-points) to 28 s (bands at 978 k-points) on 16 vCPUs, summing to 12 min.", "BoltzTraP2, band interpolation and Boltzmann transport, 5 runs (10 atoms, 10 bands): from 16 s (144 irreducible k-points) to 57 s (2,189 irreducible k-points) on 4 vCPUs (AMD EPYC), summing to 2.1 min.", "BoltzTraP2, band interpolation and Boltzmann transport, 2 runs (10 atoms, 10 bands): 2.7 min (5,865 irreducible k-points) and 29 min (15,876 irreducible k-points) on 32 vCPUs (Intel Xeon).", "Together these used 20 vCPU-hours."]}}